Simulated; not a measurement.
{"formula": "Li2GeVO5", "space_group": "P4/nmm", "property": "magnetic ground state among collinear orders", "method": {"name": "r²SCAN+U (U = 1 eV on V)", "program": "dft", "known_error": "On oxides and halides with a U in our tests, it told rightly whether a magnet has a net moment or is an antiferromagnet in 158 of 184, missed measured ordered moments by 0.3 μB on average, and gave an order to 10 of 11 that really have none. Its competing phases and elements may have used one too. Put on one zero, their energies agreed within 0.13 meV per atom in nine of ten, but about one magnetic run in fifty ended in another state."}, "notes": ["The moments are spins alone, and a site's is that within a sphere whose radius is about 0.4 of its atom's shortest bond.", "A label such as O1 counts that element's sites, in the structure's order.", "A U can give moments to a compound with one d electron that really has none, as it does the metal SrVO₃, and VO₂, whose ions really pair."], "caution": "Some of these results are doubtful; see the notes after them.", "structure": {"origin_choice": 2, "cell": {"a": 6.508, "c": 4.511}, "sites": [["Li", "4d", 0, 0, 0], ["Ge", "2b", 0.75, 0.25, 0.5], ["V", "2c", 0.25, 0.25, 0.4046], ["O", "2c", 0.25, 0.25, 0.7672], ["O", "8i", 0.25, 0.5356, 0.2655]], "relaxed_in": "r²SCAN+U (U = 1 eV on V)", "starting_structure": "a calculated one from the Materials Project"}, "values": {"magnetic_order": "antiferromagnetic", "kind_of_order_is_decided_in_this_method": false, "net_moment_μB_per_formula_unit": 0.0, "site_moments_μB": {"V": [0.71, -0.71], "O1": [0.09, -0.09]}, "list_of_orders": [{"order": "the ground state's order (spins opposed in none of the V–V pairs at 4.51 Å, half at 4.68 Å and all at 6.51 Å)", "energy_meV_per_magnetic_atom": -0.4}, {"order": "spins opposed in all of the V–V pairs at 4.51 Å, half at 4.68 Å and all at 6.51 Å", "energy_meV_per_magnetic_atom": -0.3}, {"order": "spins opposed in none of the V–V pairs at 4.51 Å, half at 4.68 Å and half at 6.51 Å", "energy_meV_per_magnetic_atom": -0.1}, {"order": "spins opposed in all of the V–V pairs at 4.51 Å, half at 4.68 Å and half at 6.51 Å", "energy_meV_per_magnetic_atom": -0.1}, {"order": "parallel spins", "energy_meV_per_magnetic_atom": 0}]}, "measured": ["The measured magnetic order is antiferromagnetic, in a columnar pattern (quoted by Tsirlin et al., arXiv:0801.1434, 2008).", "A real order can be non-collinear, or repeat over a longer distance than any of the few arrangements that are calculated."], "ground_state": {"method": "r²SCAN+U", "program": "dft", "energy_above_hull_meV_per_atom": 3}, "notes_on_the_results": {"notes": ["By their coarse meshes of k-points, the list's energies can be several meV off.", "The lowest orders that were compared lie within 1 meV per magnetic atom of each other, so in this method the crystal would order only below about 10 K, if at all, unless other pairs of spins couple more strongly.", "The magnetic order is undecided, since the lowest states are too close to rank with confidence. One of them has a net moment of 1.0 μB per formula unit, and the values are for another. Spins are parallel out to 4.51 Å, and opposed in half of the V–V pairs at 4.68 Å and in half at 5.87 Å. The spins form alternating (110) layers, 4.6 Å apart.", "This is the lowest state found from nine collinear starts. The list's distances and energies, per V, are from rougher runs with fewer k-points, on the structure relaxed from parallel spins. With the full k-points, and relaxed only where that promised a gain, this state lies 0.4 meV per V below parallel spins. Relaxing this order promised next to no gain, so its structure is the one to which the parallel start relaxed. The gap depends on the order: in r²SCAN+U and on the same k-points, another state, with a net moment of 1.0 μB per formula unit, has a gap that is 0.28 eV narrower. The list leaves out further states, from +0.1 up.", "The electrons with a U may settle in several states, and this is the lowest that a search found in this cell."]}}